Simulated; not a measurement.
{"formula": "MnTe6O13", "space_group": "R-3", "property": "magnetic ground state among collinear orders", "method": {"name": "r²SCAN+U (U = 1.7 eV on Mn)", "program": "dft", "known_error": "On oxides and halides with a U in our tests, it told rightly whether a magnet has a net moment or is an antiferromagnet in 158 of 184, missed measured ordered moments by 0.3 μB on average, and gave an order to 10 of 11 that really have none. Its competing phases and elements may have used one too. Put on one zero, their energies agreed within 0.13 meV per atom in nine of ten, but about one magnetic run in fifty ended in another state."}, "notes": ["The moments are spins alone, and a site's is that within a sphere whose radius is about 0.4 of its atom's shortest bond.", "The values with spin–orbit coupling rest on a further run, with no atom moved and the spins started along c. All the others leave it out.", "In our tests on oxides of divalent Mn or Ni, the gap in r²SCAN with a U was mostly too narrow, by up to 1.8 eV."], "caution": "Some of these results are doubtful; see the notes after them.", "structure": {"cell": {"a": 10.28, "c": 19.419}, "sites": [["Mn", "6c", 0, 0, 0.2435], ["Te", "18f", 0.0604, 0.231, 0.9083], ["Te", "18f", 0.0839, 0.2372, 0.4032], ["O", "6c", 0, 0, 0.4098], ["O", "18f", -0.0006, 0.7481, 0.4461], ["O", "18f", 0.0492, 0.1962, 0.8141], ["O", "18f", 0.0537, 0.1816, 0.0711], ["O", "18f", 0.0884, 0.8819, 0.3077]], "relaxed_in": "r²SCAN+U (U = 1.7 eV on Mn)", "starting_structure": "a measured one from the Crystallography Open Database"}, "values": {"magnetic_order": "antiferromagnetic", "kind_of_order_is_decided_in_this_method": true, "net_moment_μB_per_formula_unit": 0.0, "site_moments_μB": {"Mn": [4.22, -4.22]}, "with_spin_orbit": {"sizes_of_spin_moments_μB": {"Mn": 4.22}}, "without_it_on_the_same_k_points": {"sizes_of_spin_moments_μB": {"Mn": 4.22}}, "list_of_orders": [{"order": "the ground state's order (spins opposed in all of the Mn–Mn pairs at 6.64 Å and all at 6.88 Å)", "energy_meV_per_magnetic_atom": -4.0}, {"order": "spins opposed in 2/3 of the Mn–Mn pairs at 6.64 Å and 2/3 at 6.88 Å", "energy_meV_per_magnetic_atom": -2.6}, {"order": "spins opposed in none of the Mn–Mn pairs at 6.64 Å and all at 6.88 Å", "energy_meV_per_magnetic_atom": -2.6}, {"order": "spins opposed in 1/3 of the Mn–Mn pairs at 6.64 Å and 2/3 at 6.88 Å", "energy_meV_per_magnetic_atom": -2.2}, {"order": "parallel spins", "energy_meV_per_magnetic_atom": 0}]}, "ground_state": {"method": "r²SCAN+U", "program": "dft", "energy_above_hull_meV_per_atom": 0}, "notes_on_the_results": {"notes": ["By their coarse meshes of k-points, the list's energies can be several meV off.", "Spins are opposed in all of the Mn–Mn pairs at 6.64 Å and in all at 6.88 Å. The spins form alternating (101) layers, 3.9 to 4.2 Å apart. With its spins parallel, the net moment is 5.00 μB per formula unit, which counts the spin outside the spheres too.", "This is the lowest state found from eight collinear starts. The list's distances and energies, per Mn, are from rougher runs with fewer k-points, on the structure relaxed from parallel spins. With the full k-points, and relaxed only where that promised a gain, this state lies 4.0 meV per Mn below parallel spins. Relaxing this order promised next to no gain, so its structure is the one to which the parallel start relaxed. The list leaves out further states, from −1.8 up."]}}